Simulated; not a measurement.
{"material": "amorphous SiO₂/largely crystalline HfO₂ with an oxide layer of 75% Zr and 25% Dy", "family": "dipole layers between amorphous silica and largely crystalline hafnia", "design": {"dopant": "Dy", "codopant": "Zr", "share": 75}, "added_cations_1e14_per_cm2": {"Dy": 1.81, "Zr": 5.44}, "method": "Learned potentials made this structure. NEP89 quenched the two films, and PET-MAD relaxed them, and then, with every mass set to 25 u, melted the middle of the stack at 5000 K, held it at 3200 K for 4.5 ps, cooled it to 1400 K in 9 ps and then to 100 K, and relaxed it. r²SCAN in our DFT code at 500 eV (PAW, Γ point, dipole correction) then relaxed it for up to 12 steps, towards 0.12 eV/Å. Atoms tagged 0 stayed where the potentials put them, and those tagged 2 moved as one body. The undoped stacks' and crystalline oxides' values were calculated beforehand in our DFT code, with the same PAW files. A threshold shift is the vacuum step of a blank, which is the same stack with a layer of HfO₂, less this stack's. The learned potential is poor for open 4f shells, so it melted Y in place of Dy, and only the DFT relaxation tells the two apart. There Dy is trivalent, with its 4f electrons held in the core, so their levels are left out of the gap.", "check_against_measurements": "This method missed its check: for six elements, differences between mean shifts were 0.32 V off, where 0.25 was allowed and predicting no change gives 0.44. That supports a large change's direction, and not its size. The other quantities are unchecked. Measured with Dy alone, in other stacks: about −0.25 V from a 1 nm cap, of which an unknown share reached the interface (Van Elshocht et al., Journal of Vacuum Science and Technology B 27, 209, 2009). No measured shift was compared for Zr.", "limits": "There is no silicon channel, gate metal or fixed charge, and the layer was put at the interface by hand. The potentials have no explicit long-range electrostatics. PET-MAD's energies favour large dipoles more than r²SCAN's do, so it probably exaggerates differences between layers. The slab's free faces can set its gap. The melt's height is fixed by an assumed volume for each oxide, which the added thickness mostly repeats.", "note": "This is one small glass. Its step scatters from glass to glass by 0.6 to 1.2 V, depending on the layer, so only the mean of many is a prediction. A state's shares are as our DFT code divides it among the atoms, and another division would give other shares.", "caution": "Some of these results are doubtful; see the notes after them.", "zero_of_the_shifts": "The blank only adds HfO₂ to HfO₂, which should shift nothing, yet its vacuum step lies 0.26 ± 0.05 V from that of the stack with no layer, for an unknown cause. So the zero of these shifts is unsure by about that much, and those from the blank were mostly more negative than the measured ones. This layer's mean shift is negative from the blank and positive from the stack with no layer, so the calculation doesn't show which way it moves a threshold.", "threshold_shift_of_all_cells_V": {"mean": -0.199, "standard_error": 0.063, "cells": 128, "mean_from_the_stack_with_no_layer": 0.065}, "r2SCAN": {"vacuum_step_hafnia_less_silica_eV": -0.949, "slab_gap_eV": 3.939, "highest_filled_state_shares": {"Si": 0.01, "O": 0.96, "Hf": 0.0, "Zr": 0.03, "Dy": 0.0}, "lowest_empty_state_shares": {"Si": 0.0, "O": 0.43, "Hf": 0.57, "Zr": 0.0, "Dy": 0.0}, "threshold_shift_V": -0.83, "largest_force_left_eV_per_angstrom": 0.057, "dopants": {"Dy": {"effective_coordination_number": 5.2, "oxygen_bond_angstrom": 2.225, "share_of_its_oxygens_on_Si": 0.5, "share_of_its_oxygens_on_Hf": 0.4}, "Zr": {"effective_coordination_number": 5.0, "oxygen_bond_angstrom": 2.058, "share_of_its_oxygens_on_Si": 0.39, "share_of_its_oxygens_on_Hf": 0.48}}, "Si_O_Si_bridges": 40, "oxygens_on_one_Si": 15, "O_O_bonds": 0}, "structure_from_the_learned_potentials": {"cell_angstrom": [10.5, 10.5, 29.0], "elements": "Si O O Si O O O O O O O O O O Si O O O O Si O Si O Si O O O Si O O Si O Si Si O O O O O Si O O Si Si Si Si Si O O O O O O Si Si O O O Si Si Si Si O O O O O O Si Si O O O O O Hf O O Hf Hf O O O Hf Hf O Hf O Hf O O Hf O O O O O O O O O O Hf Hf O Hf O Hf Hf Hf O O Hf O O O O O O O O Hf O O O O O O Hf O O Hf O Hf Hf O Hf O Hf Hf Hf O O O O Zr O O Zr O O Dy Zr O O O O O Zr O O O Zr O O Dy Zr", "tags": "01100000110010110111111101010010011001101110101111100110110000110000011012222112121222122211122222122121112111112111221112112121122211112221212211111111111111111111111", "positions_angstrom": [[5.218, 5.362, 7.877], [2.02, 6.727, 11.262], [8.614, 5.846, 9.795], [4.324, 3.213, 5.988], [1.137, 1.319, 5.804], [6.629, 0.207, 6.006], [0.399, 10.289, 7.958], [4.559, 6.758, 7.318], [2.388, 4.485, 9.88], [2.309, 0.753, 12.555], [2.836, 3.386, 5.346], [2.194, 7.564, 6.534], [0.582, 8.424, 10.101], [7.838, 1.337, 8.124], [1.504, 3.274, 9.259], [10.437, 3.758, 9.406], [4.456, 1.588, 6.117], [8.742, 9.232, 9.357], [6.935, 5.098, 11.703], [7.773, 10.134, 13.392], [5.76, 5.52, 9.387], [4.501, 9.811, 9.352], [3.499, 10.485, 10.394], [2.84, 1.3, 11.127], [0.028, 6.51, 5.386], [8.686, 9.427, 14.525], [10.154, 7.907, 7.539], [0.79, 7.727, 11.604], [5.563, 3.87, 5.112], [4.366, 4.037, 7.411], [2.218, 4.65, 14.088], [4.326, 9.26, 6.166], [7.028, 4.199, 5.814], [9.222, 4.688, 8.898], [2.936, 9.362, 14.503], [3.38, 8.829, 8.53], [7.637, 2.713, 6.022], [5.938, 9.641, 10.185], [5.941, 6.894, 13.89], [1.472, 2.885, 6.083], [4.145, 5.285, 11.781], [6.983, 7.506, 10.562], [8.384, 8.529, 15.856], [0.607, 7.782, 6.216], [2.618, 5.223, 11.341], [0.201, 0.11, 6.337], [7.494, 9.011, 10.429], [1.693, 1.931, 10.149], [1.825, 4.397, 12.517], [6.153, 10.187, 13.7], [7.985, 9.541, 11.887], [1.792, 2.91, 7.674], [9.182, 0.542, 6.025], [7.053, 5.932, 10.361], [7.643, 2.231, 9.368], [9.522, 5.233, 7.435], [7.23, 1.739, 10.735], [4.048, 2.298, 11.371], [10.381, 8.952, 8.771], [7.81, 1.194, 6.522], [5.103, 0.162, 6.558], [3.623, 8.076, 7.105], [8.132, 1.223, 13.284], [7.918, 3.691, 8.933], [5.194, 0.178, 8.166], [0.514, 9.245, 5.502], [6.644, 5.122, 7.109], [0.252, 3.848, 5.61], [9.777, 5.136, 5.848], [1.778, 10.085, 13.567], [0.754, 4.643, 14.852], [8.309, 4.967, 5.126], [2.252, 5.948, 17.116], [5.41, 8.424, 22.063], [5.411, 5.705, 21.879], [1.913, 6.959, 23.46], [1.912, 5.706, 21.879], [6.012, 3.1, 13.507], [2.092, 2.532, 19.215], [5.408, 1.704, 23.452], [0.004, 9.446, 20.141], [3.658, 0.411, 23.817], [3.713, 9.546, 20.177], [7.159, 9.542, 22.349], [0.16, 4.297, 22.366], [1.907, 3.179, 22.07], [4.613, 3.135, 16.084], [7.156, 2.851, 23.886], [8.907, 1.704, 23.455], [8.91, 3.182, 22.074], [5.814, 0.285, 17.806], [7.393, 1.72, 17.569], [0.394, 2.246, 20.29], [7.159, 8.106, 23.883], [1.903, 0.455, 21.865], [8.914, 5.71, 21.885], [8.906, 0.457, 21.866], [1.912, 8.426, 22.062], [5.517, 4.829, 15.433], [0.158, 2.85, 23.888], [5.408, 0.453, 21.865], [1.767, 0.648, 18.626], [3.66, 4.294, 22.359], [5.348, 0.198, 19.701], [3.828, 3.52, 17.897], [8.002, 5.044, 18.367], [3.661, 8.107, 23.881], [2.651, 5.888, 19.141], [7.799, 2.71, 14.555], [9.064, 1.774, 20.126], [6.789, 4.748, 20.164], [1.222, 4.416, 19.009], [5.411, 6.958, 23.461], [1.442, 7.329, 19.425], [6.915, 9.071, 20.105], [4.02, 1.751, 19.782], [7.156, 0.409, 23.822], [3.663, 5.662, 23.834], [3.636, 4.336, 20.279], [9.266, 8.752, 17.195], [1.287, 2.554, 17.186], [3.661, 9.542, 22.345], [6.688, 1.83, 19.846], [8.252, 6.972, 15.369], [7.161, 5.663, 23.839], [2.908, 6.105, 14.296], [8.911, 8.428, 22.071], [6.212, 1.839, 15.779], [1.909, 9.233, 19.282], [5.41, 3.178, 22.067], [0.168, 5.663, 23.842], [1.906, 1.704, 23.453], [0.47, 7.328, 15.176], [5.254, 3.366, 19.454], [6.165, 6.834, 19.979], [8.312, 6.888, 19.376], [0.162, 9.544, 22.347], [0.155, 0.409, 23.822], [8.913, 6.961, 23.467], [8.86, 8.839, 19.131], [7.16, 4.296, 22.364], [8.737, 2.111, 16.196], [3.658, 2.852, 23.883], [0.165, 8.107, 23.881], [6.379, 6.225, 17.945], [0.764, 4.497, 16.97], [8.547, 4.46, 14.129], [3.595, 1.171, 16.116], [2.371, 7.573, 15.643], [9.465, 5.209, 17.07], [4.348, 6.937, 19.441], [5.741, 1.425, 12.254], [5.994, 6.792, 15.876], [3.162, 3.527, 14.745], [2.014, 9.12, 17.219], [6.834, 8.791, 16.257], [8.712, 3.168, 18.802], [0.861, 0.302, 14.702], [1.761, 0.62, 16.481], [6.416, 3.539, 17.734], [8.636, 0.408, 18.74], [10.117, 6.872, 12.343], [5.547, 5.132, 13.163], [4.391, 7.89, 16.208], [1.138, 8.954, 12.598], [5.052, 10.008, 15.678], [9.725, 6.094, 14.184]]}, "structure_after_r2SCAN": {"cell_angstrom": [10.5, 10.5, 29.0], "elements": "Si O O Si O O O O O O O O O O Si O O O O Si O Si O Si O O O Si O O Si O Si Si O O O O O Si O O Si Si Si Si Si O O O O O O Si Si O O O Si Si Si Si O O O O O O Si Si O O O O O Hf O O Hf Hf O O O Hf Hf O Hf O Hf O O Hf O O O O O O O O O O Hf Hf O Hf O Hf Hf Hf O O Hf O O O O O O O O Hf O O O O O O Hf O O Hf O Hf Hf O Hf O Hf Hf Hf O O O O Zr O O Zr O O Dy Zr O O O O O Zr O O O Zr O O Dy Zr", "tags": "01100000110010110111111101010010011001101110101111100110110000110000011012222112121222122211122222122121112111112111221112112121122211112221212211111111111111111111111", "positions_angstrom": [[5.218, 5.362, 7.877], [2.106, 6.766, 11.154], [8.632, 5.899, 9.751], [4.324, 3.213, 5.988], [1.137, 1.319, 5.804], [6.629, 0.207, 6.006], [0.399, 10.289, 7.958], [4.559, 6.758, 7.318], [2.496, 4.527, 9.776], [2.379, 0.803, 12.521], [2.836, 3.386, 5.346], [2.194, 7.564, 6.534], [0.628, 8.465, 10.074], [7.838, 1.337, 8.124], [1.554, 3.321, 9.244], [10.515, 3.85, 9.434], [4.456, 1.588, 6.117], [8.746, 9.189, 9.322], [6.999, 5.0, 11.629], [7.858, 10.16, 13.316], [5.792, 5.558, 9.366], [4.519, 9.794, 9.342], [3.568, 10.528, 10.392], [2.89, 1.357, 11.09], [0.028, 6.51, 5.386], [8.794, 9.441, 14.421], [10.154, 7.907, 7.539], [0.882, 7.749, 11.543], [5.563, 3.87, 5.112], [4.366, 4.037, 7.411], [2.319, 4.673, 13.961], [4.326, 9.26, 6.166], [7.028, 4.199, 5.814], [9.268, 4.717, 8.913], [3.019, 9.421, 14.435], [3.38, 8.829, 8.53], [7.637, 2.713, 6.022], [5.955, 9.56, 10.135], [6.057, 6.879, 13.752], [1.472, 2.885, 6.083], [4.246, 5.36, 11.662], [7.028, 7.479, 10.677], [8.493, 8.547, 15.752], [0.607, 7.782, 6.216], [2.722, 5.271, 11.232], [0.201, 0.11, 6.337], [7.513, 8.974, 10.41], [1.727, 1.978, 10.134], [1.929, 4.429, 12.39], [6.243, 10.186, 13.642], [8.049, 9.579, 11.813], [1.792, 2.91, 7.674], [9.182, 0.542, 6.025], [7.084, 5.925, 10.348], [7.655, 2.228, 9.37], [9.522, 5.233, 7.435], [7.192, 1.7, 10.704], [4.086, 2.37, 11.319], [10.381, 8.952, 8.771], [7.81, 1.194, 6.522], [5.103, 0.162, 6.558], [3.623, 8.076, 7.105], [8.23, 1.24, 13.21], [8.003, 3.678, 8.972], [5.194, 0.178, 8.166], [0.514, 9.245, 5.502], [6.644, 5.122, 7.109], [0.252, 3.848, 5.61], [9.777, 5.136, 5.848], [1.85, 10.114, 13.502], [0.856, 4.657, 14.716], [8.309, 4.967, 5.126], [2.303, 5.934, 16.95], [5.425, 8.386, 21.911], [5.426, 5.666, 21.727], [1.928, 6.921, 23.308], [1.928, 5.667, 21.727], [6.085, 3.078, 13.415], [2.124, 2.52, 19.078], [5.423, 1.666, 23.3], [0.036, 9.395, 20.003], [3.673, 0.372, 23.665], [3.751, 9.515, 20.023], [7.174, 9.503, 22.197], [0.176, 4.258, 22.214], [1.922, 3.141, 21.918], [4.706, 3.149, 15.977], [7.172, 2.813, 23.734], [8.922, 1.666, 23.303], [8.925, 3.144, 21.922], [5.87, 0.26, 17.672], [7.448, 1.708, 17.438], [0.417, 2.262, 20.16], [7.174, 8.067, 23.73], [1.918, 0.417, 21.713], [8.929, 5.672, 21.733], [8.922, 0.419, 21.714], [1.927, 8.388, 21.91], [5.643, 4.829, 15.312], [0.173, 2.812, 23.736], [5.423, 0.415, 21.713], [1.745, 0.637, 18.499], [3.675, 4.256, 22.207], [5.378, 0.182, 19.554], [3.879, 3.584, 17.762], [8.058, 5.033, 18.222], [3.677, 8.069, 23.729], [2.72, 5.849, 18.954], [7.876, 2.733, 14.448], [9.095, 1.768, 20.001], [6.818, 4.735, 20.013], [1.26, 4.401, 18.841], [5.426, 6.919, 23.309], [1.538, 7.308, 19.254], [6.939, 9.042, 19.957], [4.051, 1.728, 19.587], [7.172, 0.371, 23.67], [3.678, 5.624, 23.682], [3.639, 4.285, 20.139], [9.389, 8.75, 17.085], [1.373, 2.542, 17.03], [3.676, 9.504, 22.193], [6.707, 1.814, 19.705], [8.349, 6.996, 15.264], [7.176, 5.624, 23.687], [3.02, 6.121, 14.171], [8.926, 8.39, 21.919], [6.29, 1.831, 15.658], [1.949, 9.22, 19.15], [5.426, 3.14, 21.915], [0.183, 5.625, 23.69], [1.922, 1.666, 23.301], [0.575, 7.35, 15.054], [5.291, 3.359, 19.322], [6.222, 6.823, 19.828], [8.358, 6.869, 19.225], [0.177, 9.506, 22.195], [0.17, 0.371, 23.67], [8.928, 6.922, 23.315], [8.892, 8.833, 18.997], [7.175, 4.258, 22.212], [8.806, 2.138, 16.094], [3.673, 2.813, 23.73], [0.18, 8.068, 23.729], [6.457, 6.214, 17.78], [0.807, 4.463, 16.819], [8.636, 4.479, 14.03], [3.687, 1.207, 16.027], [2.476, 7.57, 15.543], [9.501, 5.173, 16.895], [4.422, 6.874, 19.263], [5.731, 1.398, 12.216], [6.114, 6.805, 15.734], [3.289, 3.558, 14.593], [2.157, 9.12, 17.104], [6.949, 8.816, 16.163], [8.736, 3.157, 18.687], [0.902, 0.312, 14.619], [1.86, 0.606, 16.368], [6.449, 3.518, 17.6], [8.659, 0.389, 18.623], [10.205, 6.89, 12.255], [5.602, 5.112, 13.079], [4.507, 7.9, 16.059], [1.252, 8.971, 12.53], [5.14, 10.025, 15.596], [9.812, 6.105, 14.084]]}, "notes_on_the_results": {"known_limit": "Where our DFT code holds a lanthanide's 4f shell in the core, it uses pslibrary's PAW files with an added f projector. That projector was set by agreement with VASP, so a repeat in VASP isn't wholly independent. "}, "run_times": ["melt and quench of 2 cells with the learned potential PET-MAD, 64 runs (167 atoms): 2,020 to 5,222 s each on 4 vCPUs (AMD EPYC, Intel Xeon).", "r²SCAN relaxation in our DFT code, 128 runs (167 atoms): 122 to 805 s each on 16 vCPUs (AMD EPYC, Intel Xeon).", "HSE06 single point in our DFT code, 4 runs (167 atoms): 458 to 646 s each on 16 vCPUs (AMD EPYC)."]}